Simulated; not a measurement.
{"formula": "BaV2O6·H2O", "space_group": "P2_12_12_1", "property": "relaxed structure and ground state", "method": {"name": "vdW-DF-cx", "program": "VASP 6.6.1", "in_general": "The crystal is relaxed with density functional theory in VASP, a plane-wave PAW code, using vdW-DF-cx, a nonlocal van der Waals functional, with spin. DFT starts from a learned potential's guess (PET-MAD or PET-OMat) where that lies near the starting structure, and from the starting structure too where the guess goes far. A few collinear magnetic orders are tried wherever a moment survives, and the relaxation keeps the starting symmetry unless such an order lowers it. All this is at 0 K, for perfectly ordered crystals, without zero-point energy, spin–orbit coupling or a Hubbard U. VASP gives the energies, forces and stresses, and our own optimiser moves the atoms and the cell, with the stress corrected for the finite cutoff."}, "structure": {"cell": {"a": 7.34, "b": 8.97, "c": 9.778}, "sites": [["Ba", "4a", 0.2351, 0.1056, 0.4721], ["V", "4a", 0.0316, 0.7713, 0.6773], ["V", "4a", 0.2189, 0.4956, 0.4905], ["O", "4a", 0.0059, 0.2362, 0.6593], ["O", "4a", 0.0532, 0.5948, 0.5911], ["O", "4a", 0.0971, 0.3797, 0.3938], ["O", "4a", 0.0994, 0.8587, 0.3423], ["O", "4a", 0.144, 0.607, 0.0843], ["O", "4a", 0.1591, 0.3757, 0.8862], ["O", "4a", 0.2173, 0.8744, 0.6712], ["H", "4a", 0.0149, 0.8695, 0.2637], ["H", "4a", 0.1541, 0.7595, 0.333]], "relaxed_in": "vdW-DF-cx", "starting_structure": "one from the Crystallography Open Database (Avtamonova et al., Izvestiya Akademii Nauk SSSR, Neorganicheskie Materialy, 1988), to which we added H by geometry", "before_relaxation": {"space_group": "P2_12_12_1", "cell": {"a": 7.412, "b": 9.011, "c": 9.741}, "sites": [["Ba", "4a", 0.2448, 0.0999, 0.4794], ["V", "4a", 0.0343, 0.7667, 0.6771], ["V", "4a", 0.2296, 0.4954, 0.4953], ["O", "4a", 0.0089, 0.2387, 0.6584], ["O", "4a", 0.054, 0.5894, 0.5916], ["O", "4a", 0.118, 0.3785, 0.396], ["O", "4a", 0.125, 0.861, 0.321], ["O", "4a", 0.1341, 0.6052, 0.0925], ["O", "4a", 0.144, 0.3736, 0.8959], ["O", "4a", 0.2213, 0.8639, 0.6709], ["H", "4a", 0.0615, 0.8351, 0.2348], ["H", "4a", 0.1735, 0.7696, 0.3637]]}}, "values": {"volume_Å3_per_atom": 13.41, "density_g_per_cm3": 3.64, "formation_energy_eV_per_atom": -2.294, "band_gap_eV": 3.11, "least_direct_gap_eV": 3.15, "magnetic_order": "none"}, "notes_on_the_results": {"notes": ["Relaxed BaV₂O₆·H₂O: space group P2_12_12_1, 48 atoms in the primitive cell, 13.41 Å³ per atom, 3.64 g/cm³", "Neighbours: Ba has 10 O at 2.74 to 3.01 Å. V1 and V2 have 4 O at 1.64 to 1.80 Å [VO₄ tetrahedron, angles 105 to 114°]. O1, O3, O5 and O7 have 1 V at 1.64 to 1.67 Å and 2 Ba at 2.75 to 2.97 Å. O2 has 2 V at 1.80 Å (139° apart) and 1 Ba at 3.01 Å. O4 has 2 H at 0.98 and 0.99 Å (106° apart) and 1 Ba at 2.74 Å. O6 has 2 V at 1.78 and 1.80 Å (158° apart). H1 has 1 O at 0.99 Å, and faces 1 O at 1.75 Å (O–H···O 169°). H2 has 1 O at 0.98 Å, and faces 1 O at 1.90 Å (O–H···O 148°). The shortest V–V distance is 3.37 Å and Ba–V 3.51 Å.", "DFT ends in this structure both from the starting structure and from a learned potential's guess.", "Formation energy: −2.294 eV per atom, from bcc Ba (space group Im-3m), bcc V (space group Im-3m), O₂ molecules and H₂ molecules.", "Magnetism: no moments survive from a start with parallel spins.", "Band gap (vdW-DF-cx): 3.11 eV, indirect, from Γ to the zone-boundary point k = (0.5, 0.5, 0). The least direct gap is 3.15 eV, at Γ. Here k is in the reciprocal axes of the conventional cell."]}, "run_times": {"this_calculation": ["The learned potential PET-OMat, first guess at the structure, which DFT may not use (48 atoms): 13 s on 4 vCPUs (Intel Xeon).", "VASP, vdW-DF-cx single point, 3 runs (48 atoms): from 6.8 min (8 k-points, spin-polarised, light settings) to 8.8 min (36 k-points) on 32 vCPUs (AMD EPYC), summing to 23 min.", "The learned potential PET-OMat, finite-difference Hessian to precondition DFT's relaxation, 2 runs (48 atoms): 16 s each on 4 vCPUs (Intel Xeon).", "VASP, vdW-DF-cx relaxation, 2 runs (48 atoms, 8 k-points): 28 min (9 steps) and 47 min (15 steps) on 32 vCPUs (AMD EPYC).", "VASP, vdW-DF-cx single point with band energies (48 atoms, 3×3×3 k-mesh, bands at 51 k-points): 25 min on 32 vCPUs (AMD EPYC).", "Together these used 65 vCPU-hours."]}}